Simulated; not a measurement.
{"material": "Ccce AuSn₄(010) on I4/mcm TiSb₂(110)", "family": "joints between two conductors", "design": {"substrate": "TiSb2", "film": "AuSn4", "fit": 1}, "method": "One abrupt interface between two stoichiometric slabs in vacuum, at 0 K, with the film strained to the substrate. Indices are on the axes of each space group's standard setting. Each crystal was relaxed beforehand in r²SCAN+rVV10 in VASP. The learned potential PET-MAD ranked its faces and endings, and with D3 chose the arrangement, and but for magnetic metals and some other magnets set the film's thinning and inner displacements and each slab's far face, which DFT holds as they are. r²SCAN+rVV10 in our DFT code (PAW, 480 eV, dipole correction) relaxed up to 6 Å on each side of the interface, and the same atoms of each slab alone, for up to three pairs of endings. The values are those of the pair with the highest work of separation less the cost of its two cuts, which is the potential's less what the bare slabs gain in DFT.", "check_against_measurements": {"summary": "The works were compared with published values for 30 pairs. The 6 pairs of solid elements, whose values rest on estimated surface energies, were 0.27 J/m² off (root mean square), but the 24 of a metal on a carbide, nitride or boride, mostly measured as liquid drops and then raised by 28% (the median by which the solid metals' calculated surface energies exceed their liquids' measured surface tensions), were 1.3 J/m² too high on average, and their differences hardly beat predicting none (1.15 against 1.26 J/m²). The work functions of 41 faces, nearly all of elements, were 0.31 eV off, and 0.11 eV too low on average. Works between other compounds, and the distance, are unchecked. About a fifth of the library was added after this comparison: most of its magnets, ordered alloys and semimetals, every crystal of over 24 atoms, and those with Pr, Nd or a noble gas.", "properties": {"work of separation": {"bar": "missed, with an error in a change of 1.18 J/m², against a bar of 0.45 and 1.44 for predicting no change", "least_change_taken_as_resolved": "1.45 J/m²"}, "contact potential": {"bar": "missed, with an error in a change of 0.41 eV, against a bar of 0.30 and 0.82 for predicting no change", "least_change_taken_as_resolved": "0.45 eV"}}}, "warnings": ["Nothing tests how far the two crystals would react in time, or whether this interface could be grown. Other faces, endings or oxygen contents can give very different values."], "caution": "Some of these results are doubtful; see the notes after them.", "substrate": {"formula": "TiSb2", "space_group": "I4/mcm", "lattice_lengths_A": [6.677, 6.677, 5.785], "face": "(110)", "cells_in_the_ending": 1, "outer_planes_before_relaxing": "Sb, Ti₂ at 0.9 Å, Sb at 1.9 Å", "on_the_relaxed_bare_face": "each element's outermost atom lies at a depth of 0.0 Å for Sb and 1.1 Å for Ti", "bare_work_function_eV": 4.8}, "film": {"formula": "AuSn4", "space_group": "Ccce", "lattice_lengths_A": [6.533, 11.803, 6.516], "face": "(010)", "cells_in_the_ending": 1, "outer_planes_before_relaxing": "Au, Sn₄ at 1.5 Å (the cut goes through a plane of Au₂, and leaves it partly filled, with Au)", "on_the_relaxed_bare_face": "each element's outermost atom lies at a depth of 0.0 Å for Au and 0.2 Å for Sn", "note": "The lattice lengths are the unstrained crystal's, and the bare levels the strained film's.", "bare_work_function_eV": 4.47}, "fit": "3 cells of AuSn₄(010) on 5 of TiSb₂(110), with [101] along [1-10], in 136.6 Å² and 150 atoms; the film is strained by +4.5% and +2.3% in the plane and −4.0% along its normal", "values": {"work_of_separation_J_per_m2": 1.43, "shortest_distance_across_A": 2.76, "contact_potential_eV": -0.32}, "standard_errors": {}, "definitions": {"work_of_separation_J_per_m2": "The energy to part the interface into two relaxed slabs, with the film still strained.", "shortest_distance_across_A": "The shortest distance between an atom of the substrate and one of the film.", "contact_potential_eV": "The film's work function less the substrate's, on the bare faces that join."}, "search": ["the learned potential PET-MAD, with D3's dispersion, relaxed 32 placings of 2 pairs of endings, and has a work of separation of 1.50 J/m² for this one", "TiSb₂ ends, before relaxing and in one cell of its face, in Sb, Ti₂ at 0.9 Å, Sb at 1.9 Å", "AuSn₄ ends, before relaxing and in one cell of its face, in Au, Sn₄ at 1.5 Å (the cut goes through a plane of Au₂, and leaves it partly filled, with Au)"], "other_endings": ["in the same DFT with TiSb₂ ending in Sb₂, Sb at 1.4 Å, Ti₂ at 2.4 Å, which ranks 0.82 J/m² behind: contact potential −0.53 eV and work of separation 0.63 J/m², with a bare work function of 5.01 eV for TiSb₂ and Au–Sb nearest across (its joined cell's furthest atom, of Sn, moved 1.56 Å; less sure, for a rearranged joined cell)"], "bonding": "shortest distance across 2.76 Å (Au–Ti, the film's atom first); contacts within 1.17 times their covalent radii and 0.7 Å of both atoms' shortest: Au–Ti 2.2 per nm² at 2.76–3.38 Å, Au–Sb 2.2 per nm² at 2.79–3.06 Å, Sn–Ti 13.2 per nm² at 2.80–3.44 Å, Sn–Sb 3.7 per nm² at 2.93–3.16 Å", "structure": {"cell_A": [[-8.053, 4.933, 0.0], [-11.58, -9.865, 0.0], [0.0, 0.0, 38.4]], "symbols": "Sb Sb Sb Ti Ti Sb Sb Sb Sb Ti Ti Sb Sb Sb Sb Ti Ti Sb Sb Sb Sb Ti Ti Sb Sb Sb Sb Ti Ti Sb Sb Sb Sb Ti Ti Sb Sb Sb Sb Ti Ti Sb Sb Sb Sb Ti Ti Sb Sb Sb Sb Ti Ti Sb Sb Sb Sb Ti Ti Sb Sb Sb Sb Ti Ti Sb Sb Sb Sb Ti Ti Sb Sb Sb Sb Ti Ti Sb Sb Sb Sb Ti Ti Sb Sb Sb Sb Ti Ti Sb Au Sn Sn Sn Sn Sn Sn Sn Sn Au Au Sn Sn Sn Sn Sn Sn Sn Sn Au Au Sn Sn Sn Sn Sn Sn Sn Sn Au Au Sn Sn Sn Sn Sn Sn Sn Sn Au Au Sn Sn Sn Sn Sn Sn Sn Sn Au Au Sn Sn Sn Sn Sn Sn Sn Sn Au", "substrate_atoms": 90, "positions_from_the_learned_potential_A": [[-11.87, -2.9, 7.43], [-9.29, -4.48, 7.42], [-14.59, -1.22, 8.72], [-11.83, -1.23, 9.8], [-13.34, -3.7, 9.8], [-10.57, -3.7, 10.64], [-7.77, -5.42, 12.13], [-13.38, -1.98, 12.13], [-10.57, -3.7, 13.56], [-13.34, -3.7, 14.49], [-11.83, -1.23, 14.49], [-14.59, -1.22, 15.42], [-11.8, -2.94, 16.85], [-9.32, -4.42, 16.85], [-14.6, -1.21, 18.37], [-11.83, -1.23, 19.18], [-13.34, -3.69, 19.19], [-10.6, -3.83, 20.24], [-6.33, -2.9, 7.43], [-11.8, 0.45, 7.42], [-9.05, -1.22, 8.72], [-6.29, -1.23, 9.8], [-7.81, -3.7, 9.8], [-5.03, -3.7, 10.64], [-10.28, -0.48, 12.13], [-7.84, -1.98, 12.13], [-5.03, -3.7, 13.56], [-7.8, -3.7, 14.49], [-6.29, -1.23, 14.49], [-9.06, -1.23, 15.41], [-6.29, -2.96, 16.87], [-11.87, 0.48, 16.86], [-9.07, -1.25, 18.35], [-6.32, -1.18, 19.15], [-7.86, -3.7, 19.29], [-5.06, -3.61, 20.24], [-8.85, 2.03, 7.43], [-6.26, 0.45, 7.42], [-3.52, -1.22, 8.72], [-8.81, 3.7, 9.8], [-10.32, 1.23, 9.8], [-7.55, 1.23, 10.64], [-4.75, -0.48, 12.13], [-10.35, 2.95, 12.13], [-7.55, 1.23, 13.56], [-10.32, 1.23, 14.49], [-8.81, 3.7, 14.49], [-3.53, -1.24, 15.4], [-8.77, 1.98, 16.84], [-6.33, 0.49, 16.83], [-3.53, -1.27, 18.29], [-8.82, 3.7, 19.15], [-10.3, 1.23, 19.18], [-7.29, 1.58, 20.31], [-14.89, -7.83, 7.43], [-12.31, -9.42, 7.42], [-17.61, -6.16, 8.72], [-14.85, -6.17, 9.8], [-4.78, 1.23, 9.8], [-13.59, -8.63, 10.64], [-7.26, 4.45, 12.13], [-4.82, 2.95, 12.13], [-2.01, 1.23, 13.56], [-4.78, 1.23, 14.49], [-14.85, -6.17, 14.49], [-6.04, 3.7, 15.39], [-14.81, -7.88, 16.8], [-0.79, 0.47, 16.8], [-17.6, -6.16, 18.33], [-14.82, -6.17, 19.14], [-4.74, 1.23, 19.12], [-13.57, -8.62, 19.97], [-9.36, -7.83, 7.43], [-14.82, -4.48, 7.42], [-12.07, -6.16, 8.72], [-9.31, -6.17, 9.8], [-10.83, -8.63, 9.8], [-16.11, -3.7, 10.64], [-13.31, -5.42, 12.13], [-10.86, -6.92, 12.13], [-16.11, -3.7, 13.56], [-10.82, -8.63, 14.49], [-9.31, -6.17, 14.49], [-12.07, -6.15, 15.39], [-9.27, -7.9, 16.81], [-14.87, -4.44, 16.83], [-12.07, -6.14, 18.3], [-9.33, -6.21, 19.11], [-10.84, -8.64, 19.11], [-16.16, -3.79, 20.16], [-15.3, -2.42, 30.98], [-13.01, -3.83, 30.72], [-9.53, -5.95, 30.7], [-12.37, -6.7, 30.77], [-10.18, -3.08, 30.79], [-13.98, -3.23, 27.91], [-8.55, -6.55, 27.9], [-12.06, -6.19, 27.91], [-10.47, -3.57, 27.92], [-8.0, -4.07, 26.46], [-10.52, -8.17, 26.45], [-12.3, -6.53, 24.88], [-8.05, -1.77, 24.74], [-14.34, -4.07, 24.2], [-10.18, -4.41, 24.74], [-10.87, -6.97, 21.56], [-6.17, -4.0, 22.99], [-11.26, -1.69, 23.83], [-7.98, -5.88, 21.55], [-8.96, -3.38, 22.47], [-2.21, 0.87, 30.98], [-7.98, 4.39, 30.72], [-4.49, 2.27, 30.7], [-7.33, 1.52, 30.77], [-16.72, -4.72, 30.79], [-0.89, 0.06, 27.91], [-3.52, 1.68, 27.9], [-7.03, 2.03, 27.91], [-17.01, -5.21, 27.92], [-14.55, -5.71, 26.46], [-5.48, 0.05, 26.45], [-7.52, 1.34, 24.73], [-9.11, -7.34, 24.13], [-7.32, 4.46, 24.73], [-4.7, 2.8, 24.73], [-4.49, 2.62, 21.65], [-13.35, -5.36, 21.62], [-7.65, 4.67, 21.68], [-13.54, -8.5, 23.02], [-16.68, -4.8, 22.8], [-8.76, -0.78, 30.98], [-6.47, -2.19, 30.72], [-11.04, 0.63, 30.7], [-13.88, -0.13, 30.77], [-3.63, -1.43, 30.79], [-7.43, -1.59, 27.91], [-10.06, 0.03, 27.9], [-5.52, -4.54, 27.91], [-3.92, -1.92, 27.92], [-9.51, 2.51, 26.46], [-12.03, -1.6, 26.45], [-14.43, -1.07, 25.16], [-2.75, -0.16, 25.39], [-5.14, -1.48, 24.14], [-10.82, 1.5, 24.18], [-13.26, -2.15, 21.67], [-10.23, 2.96, 21.64], [-4.72, -0.52, 21.48], [-8.14, -1.0, 21.42], [-10.73, -0.06, 21.6]], "relaxed_positions_A": [[-11.87, -2.9, 7.43], [-9.29, -4.48, 7.42], [-14.59, -1.22, 8.72], [-11.83, -1.23, 9.8], [-13.34, -3.7, 9.8], [-10.57, -3.7, 10.64], [-7.77, -5.42, 12.13], [-13.38, -1.98, 12.13], [-10.57, -3.7, 13.56], [-13.34, -3.7, 14.49], [-11.83, -1.23, 14.49], [-14.6, -1.24, 15.43], [-11.79, -2.94, 16.86], [-9.33, -4.43, 16.85], [-14.58, -1.21, 18.36], [-11.81, -1.22, 19.21], [-13.32, -3.68, 19.22], [-10.57, -3.82, 20.23], [-6.33, -2.9, 7.43], [-11.8, 0.45, 7.42], [-9.05, -1.22, 8.72], [-6.29, -1.23, 9.8], [-7.81, -3.7, 9.8], [-5.03, -3.7, 10.64], [-10.28, -0.48, 12.13], [-7.84, -1.98, 12.13], [-5.03, -3.7, 13.56], [-7.8, -3.7, 14.49], [-6.29, -1.23, 14.49], [-9.06, -1.23, 15.39], [-6.29, -2.96, 16.87], [-11.87, 0.47, 16.87], [-9.08, -1.24, 18.35], [-6.33, -1.18, 19.14], [-7.87, -3.72, 19.25], [-5.12, -3.63, 20.26], [-8.85, 2.03, 7.43], [-6.26, 0.45, 7.42], [-3.52, -1.22, 8.72], [-8.81, 3.7, 9.8], [-10.32, 1.23, 9.8], [-7.55, 1.23, 10.64], [-4.75, -0.48, 12.13], [-10.35, 2.95, 12.13], [-7.55, 1.23, 13.56], [-10.32, 1.23, 14.49], [-8.81, 3.7, 14.49], [-3.53, -1.24, 15.41], [-8.76, 1.98, 16.84], [-6.32, 0.5, 16.82], [-3.53, -1.28, 18.3], [-8.81, 3.69, 19.18], [-10.29, 1.23, 19.18], [-7.33, 1.52, 20.27], [-14.89, -7.83, 7.43], [-12.31, -9.42, 7.42], [-17.61, -6.16, 8.72], [-14.85, -6.17, 9.8], [-4.78, 1.23, 9.8], [-13.59, -8.63, 10.64], [-7.26, 4.45, 12.13], [-4.82, 2.95, 12.13], [-2.01, 1.23, 13.56], [-4.78, 1.23, 14.49], [-14.85, -6.17, 14.49], [-6.04, 3.69, 15.41], [-14.81, -7.88, 16.82], [-0.79, 0.47, 16.83], [-17.59, -6.15, 18.35], [-14.82, -6.17, 19.17], [-4.74, 1.22, 19.16], [-13.58, -8.64, 20.04], [-9.36, -7.83, 7.43], [-14.82, -4.48, 7.42], [-12.07, -6.16, 8.72], [-9.31, -6.17, 9.8], [-10.83, -8.63, 9.8], [-16.11, -3.7, 10.64], [-13.31, -5.42, 12.13], [-10.86, -6.92, 12.13], [-16.11, -3.7, 13.56], [-10.82, -8.63, 14.49], [-9.31, -6.17, 14.49], [-12.08, -6.16, 15.4], [-9.28, -7.9, 16.82], [-14.87, -4.45, 16.85], [-12.07, -6.14, 18.3], [-9.32, -6.23, 19.13], [-10.83, -8.65, 19.14], [-16.15, -3.8, 20.2], [-15.3, -2.37, 30.99], [-13.01, -3.78, 30.73], [-9.53, -5.89, 30.72], [-12.37, -6.65, 30.78], [-10.17, -3.03, 30.8], [-13.98, -3.18, 27.93], [-8.55, -6.49, 27.92], [-12.06, -6.13, 27.92], [-10.47, -3.52, 27.93], [-8.0, -4.01, 26.48], [-10.52, -8.12, 26.46], [-12.33, -6.5, 24.89], [-8.1, -1.73, 24.77], [-14.36, -4.07, 24.18], [-10.19, -4.39, 24.73], [-10.84, -6.95, 21.56], [-6.18, -3.99, 23.05], [-11.18, -1.61, 23.88], [-7.91, -5.9, 21.53], [-8.93, -3.43, 22.45], [-2.21, 0.92, 30.99], [-7.98, 4.44, 30.73], [-4.49, 2.33, 30.72], [-7.33, 1.57, 30.78], [-16.72, -4.67, 30.8], [-0.89, 0.11, 27.93], [-3.52, 1.73, 27.92], [-7.03, 2.09, 27.92], [-17.01, -5.16, 27.93], [-14.55, -5.66, 26.48], [-5.48, 0.1, 26.46], [-7.5, 1.37, 24.68], [-9.12, -7.29, 24.13], [-7.29, 4.5, 24.77], [-4.72, 2.83, 24.78], [-4.54, 2.59, 21.69], [-13.31, -5.32, 21.63], [-7.62, 4.62, 21.69], [-13.47, -8.49, 23.05], [-16.68, -4.79, 22.8], [-8.75, -0.72, 30.99], [-6.47, -2.14, 30.73], [-11.04, 0.68, 30.72], [-13.88, -0.07, 30.78], [-3.63, -1.38, 30.8], [-7.43, -1.53, 27.93], [-10.06, 0.08, 27.92], [-5.52, -4.49, 27.92], [-3.92, -1.87, 27.93], [-9.51, 2.56, 26.48], [-12.03, -1.54, 26.46], [-14.44, -1.09, 25.2], [-2.78, -0.15, 25.42], [-5.19, -1.46, 24.17], [-10.83, 1.57, 24.21], [-13.2, -2.13, 21.71], [-10.26, 2.94, 21.63], [-4.75, -0.57, 21.48], [-8.2, -1.04, 21.38], [-10.74, 0.01, 21.6]], "largest_force_eV_per_A": 0.021}, "notes_on_the_results": {"warnings": ["The joined cell has rearranged, moving an atom of Sn in AuSn₄ by 3.8 Å, and another search could end elsewhere.", "In the joined cell, through much of the slab of AuSn₄, some distances between neighbours have changed by about 0.5 Å beyond any strain, so it may no longer have the structure that is named."]}, "run_times": ["structure search with the learned potential PET-MAD and D3 (150 atoms): 301 s on 16 vCPUs (AMD EPYC).", "r²SCAN+rVV10 relaxation of a slab in our DFT code, 5 runs (60 to 150 atoms): 88 to 626 s each on 16 vCPUs (AMD EPYC).", "r²SCAN+rVV10 single point of a slab in our DFT code, 5 runs (60 to 150 atoms): 103 to 448 s each on 16 vCPUs (AMD EPYC, Intel Xeon)."]}